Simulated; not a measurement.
{"formula": "La3Pd4Cu4", "space_group": "Immm", "property": "Bader charges", "method": {"name": "r²SCAN, with Bader's analysis of the density", "program": "our DFT code", "known_error": "In our tests on over 100 crystals, our DFT code's and VASP's mean charges of an element differed by 0.01 e in the median, and by about 0.3 e at most, in perchlorates, where our DFT code's match a calculation with all the electrons."}, "notes": ["Sites are numbered by element in the order of the structure's list, and are given only where an element's atoms differ by 0.05 e or more.", "A Bader charge is not an oxidation state: in a salt it's usually smaller, and in an alloy it also counts how the atoms share the space.", "Our own script averages the atoms' charges, and gives any maximum of the density on a bond between two like atoms of a non-metal or metalloid to those atoms.", "Electrons between the atoms, as in an electride, count as an atom's unless the density has a maximum there."], "structure": {"cell": {"a": 4.22, "b": 7.03, "c": 14.53}, "sites": [["La", "2a", 0, 0, 0], ["La", "4j", 0.5, 0, 0.357], ["Pd", "8l", 0, 0.3027, 0.3354], ["Cu", "4h", 0, 0.1723, 0.5], ["Cu", "4i", 0, 0, 0.2105]], "relaxed_in": "r²SCAN", "starting_structure": "a calculated one from the Alexandria database"}, "values": {"mean_charges_e": {"La": 1.51, "Pd": -0.78, "Cu": -0.36}, "charges_of_unlike_sites_e": {"La1": 1.55, "La2": 1.49, "Cu1": -0.56, "Cu2": -0.16}, "mean_basin_volumes_Å3": {"La": 21.5, "Pd": 21.1, "Cu": 16.7}}, "ground_state": {"method": "r²SCAN", "program": "our DFT code", "energy_above_hull_meV_per_atom": 93, "magnetic_order": "none"}, "run_times": {"this_property": ["Our DFT code, r²SCAN single point with Bader charges (11 atoms, 432 k-points): 74 s on 4 vCPUs (Intel Xeon)."]}}